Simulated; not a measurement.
{"formula": "Cs2CO3", "space_group": "P2_1/c", "property": "electric field gradients and quadrupole couplings", "method": {"name": "r²SCAN", "program": "dft", "known_error": "In our tests on 74 crystals, 83 quadrupole couplings of various elements lay typically 10% from the measured ones, and within 25% four times in five, though small ones can be far off."}, "notes": ["The gradients are for atoms at rest. Vzz is the tensor's principal value of largest size. A coupling is the size of eQVzz/h, for the isotope's tabulated quadrupole moment Q (Stone, IAEA, INDC(NDS)-0833, 2021). A site's number counts its element's sites in the structure's order.", "The remaining notes are on the crystal's structure and ground state.", "The gap in r²SCAN is typically 20 to 30% too narrow, by our tests."], "caution": "Some of these results are doubtful; see the notes after them.", "structure": {"cell": {"a": 6.105, "b": 10.106, "c": 8.301, "beta": 97.15}, "sites": [["Cs", "4e", 0.2453, 0.1976, 0.4857], ["Cs", "4e", 0.2528, 0.5886, 0.3324], ["C", "4e", 0.2675, 0.5708, 0.7389], ["O", "4e", 0.1331, 0.606, 0.8395], ["O", "4e", 0.2458, 0.044, 0.1688], ["O", "4e", 0.4252, 0.6487, 0.7073]], "relaxed_in": "r²SCAN", "starting_structure": "a calculated one from the Materials Project"}, "values": {"sites": {"Cs1": {"Vzz_1e21_V_per_m2": 10.9, "asymmetry": 0.36, "isotope": "133Cs", "quadrupole_coupling_size_MHz": 0.906, "highest_NQR_line_MHz": 0.192}, "Cs2": {"Vzz_1e21_V_per_m2": 9.27, "asymmetry": 0.44, "isotope": "133Cs", "quadrupole_coupling_size_MHz": 0.769, "highest_NQR_line_MHz": 0.161}, "C": {"Vzz_1e21_V_per_m2": 2.98, "asymmetry": 0.05}, "O1": {"Vzz_1e21_V_per_m2": -12.6, "asymmetry": 0.84, "Vzz_axis": "at 90° to its shortest bond (to C)", "isotope": "17O", "quadrupole_coupling_size_MHz": 7.82, "highest_NQR_line_MHz": 2.12}, "O2": {"Vzz_1e21_V_per_m2": -12.4, "asymmetry": 0.93, "Vzz_axis": "at 90° to its shortest bond (to C)", "isotope": "17O", "quadrupole_coupling_size_MHz": 7.7, "highest_NQR_line_MHz": 2.06}, "O3": {"Vzz_1e21_V_per_m2": -12.5, "asymmetry": 0.91, "Vzz_axis": "at 89° to its shortest bond (to C)", "isotope": "17O", "quadrupole_coupling_size_MHz": 7.73, "highest_NQR_line_MHz": 2.08}}}, "ground_state": {"method": "r²SCAN", "program": "dft", "energy_above_hull_meV_per_atom": 0, "magnetic_order": "none"}, "notes_on_the_results": {"notes": ["By Löwdin's projections, O1's p orbital along the axis of Vzz holds 1.81 electrons, and the two across it 1.52 each on average; O2's p orbital along the axis of Vzz holds 1.80 electrons, and the two across it 1.52 each on average; O3's p orbital along the axis of Vzz holds 1.80 electrons, and the two across it 1.52 each on average. These counts move charge from anions to cations, so they compare only between sites with like neighbours, and to about 0.03 electron. In our tests such counts followed large changes of a gradient, but not always those of about 10%.", "Where the asymmetry is near 1, Vzz's sign and axis say little."]}, "run_times": {"this_property": ["r²SCAN single point with electric field gradients (24 atoms, 80 k-points): 10 s on 16 vCPUs (AMD EPYC).", "r²SCAN single point (24 atoms, 80 k-points): 17 s on 16 vCPUs (AMD EPYC).", "Together these used 7.2 vCPU-minutes."]}}